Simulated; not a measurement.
{"formula": "AgGaO2", "space_group": "P6_3/mmc", "property": "relaxed structure and formation energy", "method": {"name": "r²SCAN", "program": "dft", "known_error": "On oxides and halides in our tests, it missed measured formation enthalpies by 0.07 eV per atom and volumes by 1% on average. Its competing phases and elements may have used one too. Put on one zero, their energies agreed within 0.13 meV per atom in nine of ten, but about one magnetic run in fifty ended in another state."}, "notes": ["A learned potential took the relaxation's first steps, and DFT finished it. No distortion of lower symmetry was looked for, except any that an order of spins or orbitals brings, so the crystal may be unstable against one.", "The hull is built from a list of measured and predicted phases of these elements, in the same method. Most of those were relaxed by a learned potential and then loosely by DFT, which in a few left the potential's cell as it was.", "In our tests the cohesive energies of 22 transition metals missed by 0.4 eV per atom on average, and a compound carries its elements' errors in proportion.", "The formation energy is relative to fcc Ag, α-Ga and O₂ molecules.", "r²SCAN puts Cu's and Ag's filled d levels too high, so such a compound's gap is typically 0.8 to 1.5 eV too narrow, and can close."], "caution": "Some of these results are doubtful; see the notes after them.", "values": {"formation_energy_eV_per_atom": -1.423, "energy_above_hull_meV_per_atom": 0, "cohesive_energy_eV_per_atom": 4.27, "band_gap_eV": 1.13, "gap_is_direct": false, "least_direct_gap_eV": 2.32, "density_g_per_cm3": 7.27, "volume_Å3_per_atom": 11.97, "magnetic_order": "none", "dimensions_of_bonding": 3, "is_polar": false, "nearest_neighbours_Å": {"Ga–O": 1.99, "Ag–O": 2.1}, "neighbours": {"Ag": "2 O at 2.10 Å (180° apart) and 6 Ag at 2.98 Å", "Ga": "6 O at 1.99 Å [GaO₆ octahedron, angles 83 to 97°]", "O": "3 Ga at 1.99 Å and 1 Ag at 2.10 Å"}, "shortest_distances_of_other_pairs_Å": {"Ga–Ga": 2.98, "Ag–Ga": 3.55}, "lowest_mixture_of_other_formulas": [{"formula": "Ga2O3", "space_group": "C2/m", "share_of_atoms": 0.625, "formation_energy_eV_per_atom": -2.087, "structure_is_from": "the Materials Project"}, {"formula": "Ag2O", "space_group": "Pn-3m", "share_of_atoms": 0.375, "formation_energy_eV_per_atom": -0.148, "structure_is_from": "the Materials Project"}], "energy_above_that_mixture_meV_per_atom": -63}, "measured": ["Measured on AgGaO2 (β, cristobalite type): band gap 2.18 eV.", "Measured on GaAgO2 (Pna21): band gap 2.19 eV (powder).", "Measured on AgGaO2 (α, delafossite, R-3m): band gap 2.38 eV.", "Measured on AgGaO2 (Pna21): band gap 2.2 eV (powder).", "Measured on AgGaO2 (β, cristobalite structure, Pna21): band gap 2.18 eV.", "Measured on GaAgO2 (Pna21): volume 13.59 Å³/atom (293 K, diffraction)."], "structure": {"cell": {"a": 2.984, "c": 12.418}, "sites": [["Ag", "2c", "1/3", "2/3", 0.25], ["Ga", "2a", 0, 0, 0], ["O", "4f", "1/3", "2/3", 0.0808]], "relaxed_in": "r²SCAN", "before_relaxation": {"source": "a calculated one from the Open Quantum Materials Database", "space_group": "P6_3/mmc", "cell": {"a": 3.004, "c": 12.503}, "sites": [["Ag", "2c", "1/3", "2/3", 0.25], ["Ga", "2a", 0, 0, 0], ["O", "4f", "1/3", "2/3", 0.081]]}}, "notes_on_the_results": {"notes": ["Through its 6 O, Ga shares edges with 6 Ga. That count leaves out Ag.", "Another structure of this formula, one from the Materials Project in space group R-3m, is level with the crystal, and has nearly the same volume.", "The relaxed crystal is itself among the listed phases, one from the Materials Project, and the Materials Project or the COD lists a sample in its space group.", "No lower state came from starting with parallel or opposed spins.", "The band gap is indirect, from M to Γ. The least direct gap lies at Γ."]}, "run_times": {"relaxation_and_ground_state": ["The learned potential PET-MAD, first guess at the structure, which DFT may not use (8 atoms): 9 s on 4 vCPUs (Intel Xeon).", "r²SCAN single point, 5 runs: from 7 s (8 atoms, 128 k-points, spin-polarised) to 22 s (16 atoms, 48 k-points, spin-polarised, light settings) on 4 vCPUs, summing to 56 s.", "r²SCAN relaxation (8 atoms, 128 k-points, 5 steps): 5 s on 4 vCPUs (AMD EPYC).", "r²SCAN single point with band energies, 2 runs (8 atoms, 128 k-points): 6 s (bands at 17 k-points) and 15 s (bands at 79 k-points) on 4 vCPUs.", "Together these used 6.1 vCPU-minutes."]}}